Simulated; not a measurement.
{"formula": "Cr7C3", "space_group": "Pnma", "property": "electric field gradients and quadrupole couplings", "method": {"name": "r²SCAN", "program": "dft", "known_error": "In our tests on 74 crystals, none a known magnet or with a U, 83 quadrupole couplings lay typically 10% from the measured ones, but small ones can be far off, and in four salts with nearly degenerate d orbitals Fe's Mössbauer splittings were mostly 1.6 to 3 times too large."}, "notes": ["The gradients are for atoms at rest. Vzz is the tensor's principal value of largest size. A coupling is the size of eQVzz/h, for the isotope's tabulated quadrupole moment Q (Stone, IAEA, INDC(NDS)-0833, 2021). A site's number counts its element's sites in the structure's order.", "The remaining notes are on the crystal's structure and ground state.", "r²SCAN puts the magnetic metals Cr, Fe and Co too low in energy beside many of their compounds, so one that has been made can seem unstable, most of all where that element is among its competing phases.", "r²SCAN can give a metal moments that are too large, or that the real one lacks, and can choose the wrong order."], "caution": "Some of these results are doubtful; see the notes after them.", "structure": {"cell": {"a": 4.514, "b": 6.964, "c": 11.966}, "sites": [["Cr", "4c", 0.0522, 0.25, 0.1233], ["Cr", "4c", 0.2567, 0.25, 0.7029], ["Cr", "4c", 0.2678, 0.25, 0.9159], ["Cr", "8d", 0.0534, 0.0649, 0.3107], ["Cr", "8d", 0.251, 0.0646, 0.5189], ["C", "4c", 0.465, 0.25, 0.0629], ["C", "8d", 0.0374, 0.0328, 0.8476]], "relaxed_in": "r²SCAN", "starting_structure": "a measured one from the Crystallography Open Database"}, "values": {"sites": {"Cr1": {"Vzz_1e21_V_per_m2": 2.81, "asymmetry": 0.79, "Vzz_axis": "at 35° to its shortest bond (to C)", "isotope": "53Cr", "quadrupole_coupling_size_MHz": 10.2, "highest_NQR_line_MHz": 5.6}, "Cr2": {"Vzz_1e21_V_per_m2": -3.08, "asymmetry": 0.46, "Vzz_axis": "at 67° to its shortest bond (to C)", "isotope": "53Cr", "quadrupole_coupling_size_MHz": 11.2, "highest_NQR_line_MHz": 5.77}, "Cr3": {"Vzz_1e21_V_per_m2": 4.4, "asymmetry": 0.68, "Vzz_axis": "at 88° to its shortest bond (to C)", "isotope": "53Cr", "quadrupole_coupling_size_MHz": 16.0, "highest_NQR_line_MHz": 8.57}, "Cr4": {"Vzz_1e21_V_per_m2": 3.51, "asymmetry": 0.72, "isotope": "53Cr", "quadrupole_coupling_size_MHz": 12.7, "highest_NQR_line_MHz": 6.91}, "Cr5": {"Vzz_1e21_V_per_m2": -4.39, "asymmetry": 0.21, "isotope": "53Cr", "quadrupole_coupling_size_MHz": 15.9, "highest_NQR_line_MHz": 8.03}, "C1": {"Vzz_1e21_V_per_m2": -1.23, "asymmetry": 0.5}, "C2": {"Vzz_1e21_V_per_m2": -1.07, "asymmetry": 0.71}}}, "ground_state": {"method": "r²SCAN", "program": "dft", "energy_above_hull_meV_per_atom": 76, "magnetic_order": "antiferromagnetic"}, "notes_on_the_results": {"notes": ["By Löwdin's projections, Cr3's d orbitals hold 5.14 electrons, and dxy + dx²−y² − (dxz + dyz)/2 − dz² is +0.05, with z along the axis of Vzz; Cr4's d orbitals hold 5.11 electrons, and dxy + dx²−y² − (dxz + dyz)/2 − dz² is −0.04, with z along the axis of Vzz; Cr5's d orbitals hold 5.14 electrons, and dxy + dx²−y² − (dxz + dyz)/2 − dz² is −0.04, with z along the axis of Vzz. These counts move charge from anions to cations, so they compare only between sites with like neighbours, and to about 0.03 electron. A positive imbalance makes Vzz more positive, but uneven p orbitals, which aren't counted, often outweigh it.", "At C1 and C2, a coarser mesh of k-points may change the gradient by up to a quarter, or by 0.04 × 10²¹ V/m² where it is small.", "The gradients are those of the magnetic state, whose order, uneven filling of the orbitals or slight distortion can give a site a gradient or an asymmetry that the structure's symmetry forbids. Where it makes a site's atoms differ, the largest is given. Vzz runs from +3.15 to +3.51 at Cr4 and from −4.39 to −3.89 at Cr5. An NQR line leaves out the hyperfine field of that order, which would split it.", "The remaining notes are on the crystal's structure and ground state.", "In its magnetic order, a distortion shifts atoms by up to 0.02 Å, which is averaged out in the structure that is given."]}, "run_times": {"this_property": ["r²SCAN single point with electric field gradients (80 atoms, 160 k-points, spin-polarised): 11 min on 32 vCPUs (AMD EPYC).", "r²SCAN single point with electric field gradients (80 atoms, 81 k-points, spin-polarised): 11 min on 16 vCPUs (AMD EPYC).", "r²SCAN single point (80 atoms, 112 k-points, spin-polarised): 28 min on 16 vCPUs (AMD EPYC).", "Together these used 16 vCPU-hours."]}}